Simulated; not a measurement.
{"capacitor": "A film of polar (Pca2₁) ZrO₂ (001), 8 cation planes thick, at the polar bulk's lattice, between Mo(110) electrodes", "model": "It's a periodic stack at 0 K, which starts as one domain with abrupt, coherent interfaces, though the search may move their outermost anions. One slab of the electrode joins the film's top to the next image's bottom, which shorts the capacitor. The cell's area is 80.0 Å², each plane has 6 of the film's cations, and the electrodes are strained onto it. Unless a change is named, the film starts stoichiometric, with each face ending in half of a plane of O, one for each outermost cation. Polarisation is counted from the cubic fluorite's, with every O kept between its two planes of cations.", "method": "Plane-wave PAW DFT in VASP 6.6.1 at 520 eV, with 2 irreducible k-points, Gaussian smearing of 0.15 eV and no spin. For each face the learned potential PET-MAD proposed structures, from a basin-hopping search of the registry and the outermost atoms' places, at one orientation of the electrode. Where it found several low ones, they were ranked by three DFT steps each, in a film of 6 cation planes whose middle was held as in the bulk. The whole stack's atoms and its third cell vector were then relaxed in r²SCAN+rVV10, with PET-MAD proposing the steps. Every other method is a single point on that structure. A barrier is the distance from the Fermi level to the film's band edge, extrapolated to its outermost cations along the straight line of the electrostatic potential at its middle's atoms, whose slope is the field. In a polar (001) fluorite that line is fitted with a tail from each face, which falls to 31% a plane, so its field is the one that the middle would have without the faces' distortions. r²SCAN+rVV10's edges are those of a crystal that repeats the film's middle, on a Γ-centred mesh and without spin–orbit coupling. Each other method's edges are those, moved by its difference from r²SCAN+rVV10 in the bulk. r²SCAN+rVV10, PBEsol, LDA and RPBE, whose gaps are too small, are each self-consistent in the whole stack, as is TASK, whose gap is wider. The values with HSE06's edges keep r²SCAN+rVV10's potential and Fermi level in the stack. The polarisation is the Berry phase of the crystal that repeats the middle, and the displacement field adds the electrons' response to the film's field, by PBEsol's optical permittivity. A layer's offset is null where it lacks a fifth or more of the bulk's anions. A contact is a pair within 1.2 times the sum of its covalent radii, and isn't a bond where anions lie between two metals.", "known_errors": "These ideal interfaces miss our marks against measured ones, which are rough, oxidised and full of defects. Our 52 barriers with HSE06's edges are a mean of 0.6 eV (28%) off, counting three that we couldn't calculate as wholly wrong, and their changes between electrodes 0.47 eV (94%), with 71% of signs right. In GaN the Fermi level always came out too near the valence band, by up to 1.2 eV. In our own tests, HSE06 in the whole stack differed from its edges alone by a mean of 0.15 eV, and by up to 0.7 (25%). An electrode twice as thick moved two stacks' barriers by up to 0.07 eV (3%), and Quantum ESPRESSO matched VASP's PBEsol barriers to a mean of 0.01 eV (under 1%). The barriers' changes on switching also miss our mark. Eight are a mean of 0.7 eV (130%) from measured ones, which is worse than guessing no change. SrRuO₃'s screening length on BaTiO₃ is 2.1 and 3.4 times two measured ones. An electrode twice as thick moved two stacks' changes by 0.05 eV (14 and 10%). Faces of nearly the same energy can have very different barriers, and the search can miss a lower one. Between HfO₂, Hf₀.₅Zr₀.₅O₂ and ZrO₂ on one electrode, beyond the usual shift between those films, 30% of the barriers differed by over 0.25 eV (14% of their mean), and the worst by 2.5 eV, which can reverse the change on switching. So such a difference may come from the face that was found, and not from the film or electrode.", "numerical_checks": "The relaxation took 10 DFT points, and left a largest force of 0.024 eV/Å. With the faces' tails fitted, r²SCAN+rVV10's voltage across the film, as the top's barrier less the bottom's, is -0.03 V, where a plain line gives -0.20. A single point with spin ended with no moment over 0.05 µB. A finer k-mesh moves PBEsol's barriers by up to 0.014 eV (0.4% of its gap), and the voltage across the film from -0.015 to -0.003 V.", "the_film's_bulk": {"lattice": "stress-free", "atoms_in_its_cell": 12, "that_cell's_r²SCAN+rVV10_edges_A": [5.269, 5.059, 5.081], "angles_deg": [90.0, 90.0, 90.0], "gaps_eV": {"r²SCAN+rVV10": 4.39, "PBEsol": 3.83, "LDA": 3.79, "RPBE": 3.93, "TASK": 5.1, "HSE06": 5.53}, "the_polar_phase's_r²SCAN+rVV10_polarisation_across_the_film_uC_per_cm2": 54.3, "its_PBEsol_optical_permittivity": 5.43}, "the_electrodes": {"crystal": "bcc Mo", "face": "Mo(110)", "r²SCAN+rVV10_bulk_a_b_c_A": [3.14, 3.14, 3.14], "principal_strains_to_fit_the_film_percent": [3.0, 1.2], "atomic_planes": 5, "atoms_in_its_first_plane": {"Mo": 11}}, "on_switching": {"about": "The downward state is the upward one inverted. Each polarity has its own lowest interfaces, so these include any change in their bonding or registry, which a real electrode may not follow. The effective screening length is ε₀ times the barrier's change over the displacement field's, and is negative where that bonding outweighs the imperfect screening.", "either_electrode": {"electron_barrier_with_the_polarisation_pointing_away_less_towards_it_eV": {"r²SCAN+rVV10": 0.03, "PBEsol": 0.02, "LDA": 0.03, "RPBE": 0.02, "TASK": 0.02, "the_methods_agree_in_sign": "too close to tell", "PBEsol_on_a_finer_k-mesh": 0.0}, "r²SCAN+rVV10_effective_screening_length_A": 0.002}}, "polarised_upwards": {"outcome": "It stays polar, with 98% of the bulk's polarisation across its middle.", "between_the_outermost_cation_planes_A": 17.69, "barriers_at_the_bottom_and_top_eV": {"HSE06's edges on r²SCAN+rVV10's line-up": {"for_electrons": [1.83, 1.8], "for_holes": [3.72, 3.75]}, "r²SCAN+rVV10": {"for_electrons": [1.42, 1.39], "for_holes": [2.99, 3.02]}, "PBEsol": {"for_electrons": [1.18, 1.17], "for_holes": [2.66, 2.68]}, "LDA": {"for_electrons": [1.14, 1.11], "for_holes": [2.66, 2.69]}, "RPBE": {"for_electrons": [1.23, 1.22], "for_holes": [2.71, 2.73]}, "TASK": {"for_electrons": [1.7, 1.68], "for_holes": [3.42, 3.44]}, "PBEsol_on_a_finer_k-mesh": {"for_electrons": [1.18, 1.18], "for_holes": [2.66, 2.66]}}, "upward_field_in_the_film_MV_per_cm": {"r²SCAN+rVV10": -0.2, "PBEsol": -0.1, "LDA": -0.2, "RPBE": -0.1, "TASK": -0.1}, "r²SCAN+rVV10_in_the_middle": {"upward_polarisation_of_its_structure_at_no_field_uC_per_cm2": 53.4, "upward_displacement_field_uC_per_cm2": 53.3, "strain_across_the_film_percent": -0.1}, "r²SCAN+rVV10_cation_planes_from_the_bottom": {"height_A": [0.0, 2.51, 5.06, 7.6, 10.14, 12.68, 15.21, 17.69], "cations'_offset_above_their_layer's_anions_A": [null, 0.27, 0.28, 0.29, 0.29, 0.29, 0.29, null], "that_offset_in_the_bulk_A": [0.29, 0.29, 0.29, 0.29, 0.29, 0.29, 0.29, 0.29], "states_at_the_Fermi_level_per_eV_and_cation": [0.09, 0.0054, 0.00029, 2.8e-05, 4.5e-05, 0.00063, 0.0076, 0.15], "cations'_mean_Bader_charge_e": [2.45, 2.68, 2.68, 2.68, 2.68, 2.68, 2.67, 2.26]}, "r²SCAN+rVV10_interfaces": {"bottom": {"outermost_cations_to_the_electrode's_first_plane_A": 2.79, "that_plane's_buckling_A": 0.28, "outermost_non-metals'_heights_beyond_those_cations_A": {"O": [1.15, 1.19, 1.22, 1.36, 1.37, 1.49]}, "contacts_from_the_film_to_the_electrode": [{"pair": "O–Mo", "per_nm2": 18.8, "shortest_and_mean_A": [2.06, 2.18]}, {"pair": "Zr–Mo", "per_nm2": 26.3, "shortest_and_mean_A": [2.93, 3.41]}], "Bader_charge_of_the_electrode's_nearer_half_e_per_nm2": 3.06, "outermost_non-metals'_mean_Bader_charges_e": {"O": -1.25}, "search": "PET-MAD relaxed 192 structures, and DFT tried 4. In J/m² over the chosen one they had 0.00, 0.04, 0.07, 0.21 in r²SCAN+rVV10, roughly, and 0.00, 0.04, 0.13, 0.20 on PET-MAD."}, "top": {"outermost_cations_to_the_electrode's_first_plane_A": 2.55, "that_plane's_buckling_A": 0.38, "outermost_non-metals'_heights_beyond_those_cations_A": {"O": [0.26, 0.27, 0.49, 0.85, 0.86, 1.24]}, "contacts_from_the_film_to_the_electrode": [{"pair": "O–Mo", "per_nm2": 12.5, "shortest_and_mean_A": [2.09, 2.19]}, {"pair": "Zr–Mo", "per_nm2": 27.5, "shortest_and_mean_A": [2.79, 3.22]}], "the_film_is_reconstructed_here": "Its atoms under the outermost cations lie up to 0.8 Å from the bulk's sites.", "Bader_charge_of_the_electrode's_nearer_half_e_per_nm2": 0.49, "outermost_non-metals'_mean_Bader_charges_e": {"O": -1.26}, "search": "PET-MAD relaxed 192 structures, and DFT tried 4. In J/m² over the chosen one they had 0.16, 0.07, 0.00, 0.05 in r²SCAN+rVV10, roughly, and -0.09, -0.02, 0.00, 0.00 on PET-MAD."}}, "r²SCAN+rVV10_structure": {"formula": "O96Zr48Mo55", "cell_A": [[5.269, 0.0, 0.0], [0.0, 15.177, 0.0], [0.607, -2.007, 31.677]], "only_these_atoms_are_printed": "those from 0.7 Å inside the outermost cations' planes to 3.7 Å outside", "atoms_x_y_z_A": "Mo 3.44 13.19 -2.94; Mo 0.69 14.70 -2.93; Mo 2.13 6.35 -2.89; Mo 3.91 10.62 -2.85; Mo 4.97 5.01 -2.84; Mo 2.45 3.50 -2.74; Mo 1.00 11.89 -2.73; Mo 1.55 9.34 -2.72; Mo 3.02 0.78 -2.69; Mo 4.40 7.67 -2.68; Mo 5.21 2.11 -2.66; O 1.38 4.97 -1.49; O 4.17 3.69 -1.37; O 3.41 9.19 -1.36; O 0.74 13.47 -1.22; O 3.32 14.36 -1.19; O 0.67 8.34 -1.15; Zr 5.10 15.05 -0.07; Zr 2.48 7.68 -0.02; Zr 2.46 12.76 -0.02; Zr 5.11 10.04 -0.01; Zr 2.62 2.53 0.03; Zr 5.16 5.02 0.09; O 0.84 1.58 0.62; O 3.44 6.01 0.70; Zr 0.16 2.46 17.50; Zr 2.73 5.10 17.63; Zr 0.14 7.69 17.71; Zr 2.78 15.00 17.77; Zr 2.80 9.86 17.77; Zr 0.08 12.75 17.78; O 2.07 6.97 17.95; O 4.65 5.84 17.97; O 4.17 11.21 18.18; O 1.51 11.38 18.54; O 1.78 1.46 18.56; O 1.08 4.13 18.94; Mo 4.86 5.69 20.04; Mo 2.16 7.30 20.08; Mo 0.78 0.20 20.17; Mo 1.52 9.94 20.25; Mo 3.78 14.06 20.25; Mo 1.40 12.72 20.25; Mo 3.13 1.68 20.26; Mo 4.43 8.53 20.29; Mo 4.10 11.30 20.29; Mo 2.57 4.42 20.40; Mo 0.11 2.96 20.43"}}, "run_times": ["r²SCAN+rVV10 relaxation of the film's bulk crystal in VASP (12 atoms): 608 s on 32 vCPUs (AMD EPYC).", "r²SCAN+rVV10, PBEsol, LDA, RPBE, TASK band edges of the film's bulk crystal in VASP (12 atoms): 92 s on 32 vCPUs (AMD EPYC).", "HSE06 band edges of the film's bulk crystal in VASP (12 atoms): 2,387 s on 32 vCPUs (AMD EPYC).", "r²SCAN+rVV10 Berry phases and PBEsol optical permittivity of the film's bulk crystal in VASP (12 atoms): 736 s on 32 vCPUs (AMD EPYC).", "r²SCAN+rVV10 relaxation of an electrode's bulk crystal in VASP (2 atoms): 164 s on 16 vCPUs (AMD EPYC).", "search for an interface's structure with the learned potential PET-MAD, 2 runs (127 atoms): 561 to 710 s each on 32 vCPUs (AMD EPYC).", "first relaxation of a capacitor with the learned potential PET-MAD, 8 runs (163 to 199 atoms): 13 to 83 s each on 8 vCPUs (AMD EPYC, Intel Xeon).", "r²SCAN+rVV10 relaxation of a capacitor in VASP, with steps from PET-MAD, 9 runs (163 to 199 atoms): 1,697 to 6,405 s each on 32 vCPUs (AMD EPYC).", "r²SCAN+rVV10 single point of a capacitor in VASP, with Bader charges by critic2 (199 atoms): 1,140 s on 32 vCPUs (AMD EPYC).", "PBEsol, LDA, RPBE single points of a capacitor in VASP (199 atoms): 1,703 s on 32 vCPUs (AMD EPYC).", "PBEsol single point of a capacitor in VASP (199 atoms): 1,177 s on 32 vCPUs (AMD EPYC).", "r²SCAN+rVV10 single point of a capacitor with spin in VASP (199 atoms): 2,459 s on 32 vCPUs (AMD EPYC).", "TASK single point of a capacitor in VASP (199 atoms): 1,677 s on 32 vCPUs (AMD EPYC).", "r²SCAN+rVV10 band edges and Berry phase of a crystal that repeats the film's middle in VASP (12 atoms): 98 s on 32 vCPUs (AMD EPYC)."]}